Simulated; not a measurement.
{"reaction": "GaCl2(NC4H8) → GaCl2 + NC4H8", "what": "Loss of NC4H8 from dichloro(pyrrolidino)gallium as a radical, in the gas", "ligands": {"NC4H8": "pyrrolidino"}, "about": "Each species is calculated as one uncharged molecule in vacuum, in its lowest form found, whatever its form in a real solid, liquid or vapour. Molecules are chosen to fill series, and some have never been made.", "series": ["Loss of NC4H8 from MCl2(NC4H8) as a radical, in the gas", "Loss of X from GaCl2X as a radical, in the gas"], "method": {"program": "The DFT code, in Gaussian basis sets, with all electrons and scalar relativity (X2C).", "structures": "Shapes, conformers and spins were searched with the learned potential OrbMol-v2. The lowest few of each spin were then relaxed in PBE0-D3(BJ), which also gave the harmonic vibrations. That used x2c-TZVPPall on C and H, and the energies' basis on other atoms.", "energies": "Single points on those structures, each with a search for lower electronic states, in x2c-TZVPPall (quadruple zeta from K on) with added diffuse functions, and with no counterpoise correction. Open shells are unrestricted, and so is a singlet where that lowers it. Each species has the spin that is lowest in ωB97M-V, which is the main method. ωB97M(2) is a double hybrid.", "CCSD(T)": "On restricted Hartree–Fock orbitals, in x2c-TZVPPall, plus MP2's change on going to x2c-QZVPPall with added diffuse functions. Hf to Hg instead have cc-pwCVTZ-PP and cc-pwCVQZ-PP, with core potentials. The valence is correlated, with any shells just under it, and the rest is frozen. It isn't extrapolated to a complete basis.", "thermal_terms": "An ideal gas at 1 bar, of rigid rotors with PBE0-D3(BJ)'s unscaled harmonic vibrations. The entropy of modes under about 100 cm⁻¹ is damped by Grimme's formula. Only one conformer counts, so entropies and free energies of floppy molecules are rough. All the methods share these terms, and the spin–orbit shift.", "charges_and_bond_orders": "Intrinsic charges and spin populations come from the DFT code's own form of intrinsic atomic orbitals, and bond orders are Wiberg–Mayer indices in similar orbitals.", "spin_orbit_coupling": "Only degenerate radicals' first-order lowering is counted, from their PBE0 orbitals, or for a free atom from the DFT code's built-in PBE atom."}, "check_against_measurements": "This reaction counts as unchecked, as the check had too few cases like it. On 36 measured main-group bond enthalpies (nearly all to H, halogens or alkyls, and none of them to Ga or In), ωB97M-V is off by a mean of 10 kJ/mol (3.1%), and passes the marks that were set beforehand.", "check_of_the_search": "Of 139 random reactions that were searched again, with 2.5 times the effort and other random starts, 0 of 263 species and 2 of 32 saddles came out over 4 kJ/mol lower. The largest fall in a barrier was 41 kJ/mol (13%). The reaction enthalpies moved by a mean of 0.1 kJ/mol (0.04%). That leaves out 1 whose repeat hadn't ended.", "products_less_reactants": {"enthalpy_at_298_K_kJ_per_mol": {"ωB97M-V": 298.7, "PBE0-D3(BJ)": 285.6, "r²SCAN-D4": 274.0, "ωB97M(2)": 313.3, "CCSD(T)": 317.0}, "agreement": "The 5 values agree on its sign. They span 43 kJ/mol, or 14% of ωB97M-V's.", "its_parts_kJ_per_mol": {"ωB97M-V electronic energy": 311.5, "spin–orbit shift": 0.0, "PBE0-D3(BJ) zero-point energy": -12.6, "heating to 298 K": -0.1}, "PBE0-D3(BJ)_entropy_at_298_K_J_per_mol_K": 182, "ωB97M-V_Gibbs_energy_at_1_bar_kJ_per_mol": {"298 K": 245, "500 K": 205, "700 K": 165}, "D3(BJ)_dispersion's_part_of_PBE0's_value_kJ_per_mol": 12.1}, "the_broken_bond_in_PBE0-D3(BJ)": {"ligand": "NC4H8", "distances_Å": {"Ga–N": 1.78}, "bond_order": 1.01, "relaxed_force_constant_N_per_m": 422, "ligand's_intrinsic_charge_e": -0.24, "ligand's_Bader_charge_e": -0.46, "electronic_energy_to_part_the_unrelaxed_fragments_kJ_per_mol": 314, "their_relaxation_afterwards_kJ_per_mol": {"the rest": -2, "the ligand": -16}}, "ceilings_on_the_rate": {"method": "A rough ceiling, as no path was searched: the equilibrium constant, times the rate at which the two products would rejoin if every collision of hard spheres 5 Å across did so, and at most kT/h. A barrier to rejoining, a change of spin or the need to line up makes the real rate lower, perhaps by powers of ten. It's the forward rate alone, in the high-pressure limit, so a small molecule at a reactor's pressure can be far slower, and a surface far faster. The rates aren't checked against measurements, and an error of 10 kJ/mol changes one 8-fold at 300 °C. The methods share their entropies, whose error can be tenfold too, and isn't in the spread.", "200 °C": {"log10_of_the_rate_per_s": {"ωB97M-V": -13.4, "PBE0-D3(BJ)": -12.0, "r²SCAN-D4": -10.7, "ωB97M(2)": -15.1, "CCSD(T)": -15.5}, "spread_across_methods_in_powers_of_ten": 4.8, "in_ωB97M-V": {"set_by": "the products' parting", "ΔH_kJ_per_mol": 297, "log10_of_the_prefactor_of_exp(−ΔH/RT)_per_s": 19.3}}, "300 °C": {"log10_of_the_rate_per_s": {"ωB97M-V": -7.6, "PBE0-D3(BJ)": -6.4, "r²SCAN-D4": -5.4, "ωB97M(2)": -9.0, "CCSD(T)": -9.3}, "spread_across_methods_in_powers_of_ten": 3.9, "in_ωB97M-V": {"set_by": "the products' parting", "ΔH_kJ_per_mol": 296, "log10_of_the_prefactor_of_exp(−ΔH/RT)_per_s": 19.3}}, "400 °C": {"log10_of_the_rate_per_s": {"ωB97M-V": -3.5, "PBE0-D3(BJ)": -2.5, "r²SCAN-D4": -1.6, "ωB97M(2)": -4.7, "CCSD(T)": -5.0}, "spread_across_methods_in_powers_of_ten": 3.3, "in_ωB97M-V": {"set_by": "the products' parting", "ΔH_kJ_per_mol": 295, "log10_of_the_prefactor_of_exp(−ΔH/RT)_per_s": 19.3}}}, "species": [{"species": "GaCl2(NC4H8)", "name": "dichloro(pyrrolidino)gallium", "formula": "C4H8Cl2GaN", "spin": "singlet", "starts_relaxed": {"by the learned potential": 24, "by DFT, until clearly higher": 1}, "in_PBE0-D3(BJ)": {"bonds_to_the_centre": [{"ligand": "Cl", "count": 2, "distances_Å": {"Ga–Cl": 2.118}, "bond_order": 0.97, "relaxed_force_constant_N_per_m": 252, "ligand's_intrinsic_charge_e": -0.31}, {"ligand": "NC4H8", "count": 1, "distances_Å": {"Ga–N": 1.78}, "bond_order": 1.01, "relaxed_force_constant_N_per_m": 422, "ligand's_intrinsic_charge_e": -0.24}], "angles_degrees": {"Cl–Ga–Cl": [119], "Cl–Ga–N": [120]}, "centre's_charge_e": {"intrinsic": 0.86, "Bader": 1.62}, "dipole_moment_D": 3.03, "highest_filled_level_eV": -6.89, "orbital_gap_eV": 5.75, "zero_point_energy_kJ_per_mol": 320.6, "entropy_at_298_K_J_per_mol_K": 420, "strongest_harmonic_infrared_bands_[cm⁻¹,km/mol]": [[446, 135], [1045, 48], [1095, 92], [1179, 47], [2993, 128]], "atoms_Å": "Ga 0.000 0.000 0.000; Cl 0.974 -0.449 -1.827; Cl 1.140 0.065 1.785; C -3.464 1.666 -0.858; C -3.399 1.879 0.669; C -2.530 0.725 1.187; N -1.751 0.318 0.035; C -2.635 0.400 -1.111; H -4.485 1.554 -1.221; H -3.023 2.515 -1.381; H -2.934 2.837 0.902; H -4.386 1.873 1.132; H -3.168 -0.105 1.522; H -1.890 1.005 2.025; H -3.293 -0.480 -1.142; H -2.077 0.425 -2.047"}}, {"species": "GaCl2", "name": "gallium dichloride", "formula": "Cl2Ga", "spin": "doublet", "⟨S²⟩_in_ωB97M-V": 0.754, "starts_relaxed": {"by the learned potential": 8, "by DFT, until clearly higher": 3}, "in_PBE0-D3(BJ)": {"bonds_to_the_centre": [{"ligand": "Cl", "count": 2, "distances_Å": {"Ga–Cl": 2.154}, "bond_order": 1.04, "relaxed_force_constant_N_per_m": 208, "ligand's_intrinsic_charge_e": -0.29}], "angles_degrees": {"Cl–Ga–Cl": [119]}, "centre's_charge_e": {"intrinsic": 0.58, "Bader": 1.1}, "centre's_intrinsic_spin_population": 0.69, "dipole_moment_D": 1.74, "highest_filled_level_eV": -7.15, "orbital_gap_eV": 2.98, "zero_point_energy_kJ_per_mol": 5.3, "entropy_at_298_K_J_per_mol_K": 302, "strongest_harmonic_infrared_bands_[cm⁻¹,km/mol]": [[113, 4], [363, 22], [412, 102]], "atoms_Å": "Ga 0.000 0.000 0.000; Cl -2.016 -0.518 0.554; Cl 1.107 -1.304 -1.309"}}, {"species": "NC4H8", "name": "the neutral radical of the pyrrolidino ligand", "formula": "C4H8N", "smiles": "C1CC[N]C1", "spin": "doublet", "⟨S²⟩_in_ωB97M-V": 0.754}], "run_times": ["search over shapes, conformers and spins, with the learned potential OrbMol-v2, 3 runs (3 to 16 atoms): 12 to 48 s each on 4 vCPUs (AMD EPYC).", "PBE0-D3(BJ) relaxations and vibrations, in the DFT code (16 atoms): 196 s on 8 vCPUs (AMD EPYC).", "single points in four functionals, with PBE0's charges and bond orders, in the DFT code (16 atoms): 136 s on 8 vCPUs (AMD EPYC).", "PBE0-D3(BJ) relaxations and vibrations, in the DFT code, 2 runs (3 to 13 atoms): 39 to 71 s each on 4 vCPUs (AMD EPYC).", "single points in four functionals, with PBE0's charges and bond orders, in the DFT code, 2 runs (3 to 13 atoms): 21 to 62 s each on 4 vCPUs (AMD EPYC).", "CCSD(T) in a triple-zeta basis, and MP2 in a quadruple-zeta one, in the DFT code, 2 runs (13 to 16 atoms): 80 to 370 s each on 16 vCPUs (AMD EPYC).", "CCSD(T) in a triple-zeta basis, and MP2 in a quadruple-zeta one, in the DFT code (3 atoms): 15 s on 4 vCPUs (AMD EPYC).", "PBE0-D3(BJ) single points of the two unrelaxed fragments, in the DFT code (13 atoms): 8 s on 4 vCPUs (AMD EPYC)."]}